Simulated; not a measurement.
{"property": "adsorption energy", "adsorbate": "SiF4", "adsorbate_name": "silicon tetrafluoride", "adsorbate_formula": "F4Si", "surface": "bare hexagonal La₂O₃(0001)", "series": ["Adsorption of the compounds SiX4 on bare hexagonal La₂O₃(0001), changing the ligands", "Adsorption of SiF4 on bare oxides, changing the oxide"], "definition": "The energy of the slab with one adsorbate, less those of the relaxed clean slab and the free adsorbate, so that a negative one means binding. It has no zero-point, thermal or spin–orbit term.", "method": "Plane-wave PAW DFT, with a dipole correction and Gaussian smearing of 0.01 eV, extrapolated to none. r²SCAN+rVV10 relaxed the slabs at a cutoff of 570 eV with the Γ point. rev-vdW-DF2, RPBE-D3, HSE06-D3 and ωB97M-V are self-consistent single points on those structures, at 510 eV (570 for ωB97M-V). D3 is the dftd3 library's, with zero damping for RPBE and Becke–Johnson damping for HSE06. The free adsorbate is in a box, at Γ. The DFT code's cutoffs are the middle of a smooth edge, and its single points have its search for lower electronic states. The slab's runs have no spin, and that with the adsorbate was tested for a magnetic state.", "slab": "The slab was cut from the bulk crystal, with 2 layers of five planes, of which the lowest is held. Its back is bare and relaxed. Its cell has 54 O and 36 La, and one adsorbate on one side, which is 0.83 per nm².", "search": "The learned potential PET-MAD with D3 and another learned potential proposed poses from 208 starts and 48 further moves. DFT took a few steps in 10 trials, and went on to relax 4. The search was for the whole molecule, and didn't look for its reactions, whose products may lie much lower. Starts were put in contact, so a barrier may lie between the gas and a structure here.", "known_errors": "Against 25 measured energies of small molecules on bare MgO, TiO₂ and ZnO, r²SCAN+rVV10 passed our check. It missed them by 0.12 eV on average (20% of their mean), always binding too strongly, and changes between like cases by 0.08 eV (23%). The other methods' errors in the energies were 9% in rev-vdW-DF2, 17% in RPBE-D3, 24% in HSE06-D3 and 19% in ωB97M-V. None of those adsorbates had F or Si, so this case counts as unchecked. In 76 adsorptions of molecules on silicon and, less often, its oxide and nitride, mostly weak ones, the mean differences from our values corrected to CCSD(T) were 8% (0.05 eV) for r²SCAN+rVV10, 10% for rev-vdW-DF2, 12% for ωB97M-V, 15% for RPBE-D3 and 17% for HSE06-D3. In 70 random cases, two searches that were at least as thorough as this one differed by over 0.05 eV in five (by up to 1.2 eV, or about 50%), and in a sixth only one of them found a minimum with the molecule whole. So a lower structure is missed in a few per cent or more. In 25 cases, 1.3 to 2 times the area moved the energy by 0.02 eV on average (1%), and 0.19 at most. In 27 cases on nine crystalline faces, a slab half as thick again moved it by 0.01 eV on average (1%) and 0.08 at most, but on rutile TiO₂(110) the thickness moved it by up to 0.3 eV (12%).", "adsorption_energy_eV": {"r²SCAN+rVV10": -1.97, "rev-vdW-DF2": -1.59, "RPBE-D3": -1.23, "HSE06-D3": -2.08, "ωB97M-V": -1.98}, "agreement": "The 5 functionals agree on the sign. They span 0.85 eV, or 43% of r²SCAN+rVV10's value.", "log10_of_the_desorption_rate_per_s": {"about": "Only an estimate, which takes the binding energy for the barrier. Its prefactor of 1e16 per second is assumed, and could be off by two or three powers of ten. Each 0.1 eV of error in the energy is about another, and r²SCAN+rVV10 mostly binds too strongly, so the true rate is probably higher, and may lie outside the range. A reaction may come first.", "150 °C": {"r²SCAN+rVV10": -7, "range_over_the_functionals": [-9, 1]}, "300 °C": {"r²SCAN+rVV10": -1, "range_over_the_functionals": [-2, 5]}}, "in_r²SCAN+rVV10": {"geometry": {"about": "A bond here is a distance within 0.4 Å of the sum of two covalent radii, or 0.3 Å with H.", "binding": "Its Si is bonded to 1 O of the surface; 3 of its F are each bonded to 1 La of the surface.", "bonds_to_the_surface": {"adsorbate Si (which had bonds to 4 F) to surface O (which had bonds to 3 La)": {"ang": [1.65], "bond_index_ICOBI": [0.75]}, "adsorbate F (which had bonds to 1 Si) to surface La (which had bonds to 6 O)": {"ang": [2.52, 2.52, 3.01], "bond_index_ICOBI": [0.26, 0.26, 0.08]}}, "height_of_its_lowest_F_over_the_outermost_O_ang": 1.7, "its_most_changed_bonds_free_and_adsorbed_ang": {"Si–F": [[1.559, 1.713], [1.559, 1.712], [1.559, 1.642], [1.559, 1.588]]}, "largest_move_in_the_slab_but_for_H_ang": {"O": 0.39}, "shortest_distance_to_its_periodic_images_ang": 8.36}, "parts_of_the_energy_eV": {"straining_the_slab": 0.96, "straining_the_adsorbate": 3.6, "joining_the_two_in_those_shapes": -6.53}, "rVV10's_term_within_the_whole_eV": -0.29, "bader_charges_e": {"net_on_the_adsorbate's_atoms": -0.08, "at_its_closest_bonds_before_and_after": {"adsorbate Si (which had bonds to 4 F)": [3.4, 3.38], "surface O (which had bonds to 3 La)": [-1.38, -1.57], "adsorbate F (which had bonds to 1 Si)": [-0.85, -0.86], "surface La (which had bonds to 6 O)": [2.09, 2.12]}}, "dipole_of_the_free_adsorbate_debye": 0.0, "shift_of_the_vacuum_level_on_adsorption_eV": 0.98, "vibrations": {"about": "Harmonic and unscaled. The slab is fixed but for atoms bonded to the adsorbate (unless 6.5 or more times as heavy as their partner), so some modes are partly the slab's. The zero-point change is with all of it fixed. The adsorbed list has only modes with over 12% of their kinetic energy on the adsorbate, so it may lack the Si–O stretching against the surface, in which mostly the slab's lighter atom moves. Modes against the surface are rough, and those under 100 cm⁻¹ aren't listed.", "free_per_cm": [1028, 1026, 1025, 790, 381, 380, 380, 260, 259], "adsorbed_per_cm": [968, 851, 720, 681, 518, 487, 478, 450, 443, 414, 286, 196, 170, 134, 108, 105], "change_of_zero_point_energy_on_adsorption_eV": 0.02}, "structure": {"about": "In Å, from the slab's nearest atom, with z along the outward normal.", "cell_ang": [[11.786, 0.0, 0.0], [-5.893, 10.207, 0.0], [0.0, 0.0, 27.0]], "adsorbate": ["Si 0.00 -0.77 1.46", "F 1.71 -0.84 1.46", "F 0.00 -0.03 2.87", "F -1.71 -0.84 1.46", "F 0.00 -2.40 1.28"], "nearest_atoms_of_the_slab": ["O 0.00 0.00 0.00", "La 2.08 -1.15 -1.01", "La -2.09 -1.15 -1.01", "O -2.04 -3.43 -0.61", "O 2.04 -3.43 -0.61", "La 0.00 -4.47 -0.91", "O 3.99 0.05 -0.52", "O -3.99 0.05 -0.53", "O 0.00 -2.14 -2.45", "La 0.00 2.30 -0.99"]}}, "orbital_levels_from_the_vacuum_eV": {"about": "A thin slab's edges differ from a thick crystal's, and may be those of either face. An empty level within 1.2 eV of the vacuum is left out.", "r²SCAN+rVV10": {"clean_slab_over_the_whole_zone": {"highest_filled": -5.74, "lowest_empty": -1.34}, "free_adsorbate": {"highest_filled": -11.15}, "clean_slab_on_the_mesh": {"highest_filled": -5.81, "lowest_empty": -1.34}, "with_the_adsorbate_on_the_mesh": {"highest_filled": -6.75, "lowest_empty": -2.33, "shares_of_those_on_the_adsorbate": [0.0, 0.0]}}, "HSE06": {"clean_slab_over_the_whole_zone": {"highest_filled": -6.36}, "free_adsorbate": {"highest_filled": -12.4}, "clean_slab_on_the_mesh": {"highest_filled": -6.44}, "with_the_adsorbate_on_the_mesh": {"highest_filled": -7.41, "lowest_empty": -2.02, "shares_of_those_on_the_adsorbate": [0.0, 0.0]}}}, "runs_below": "They are those on the slab with its adsorbate, and any that ran out of memory. The references' had like inputs, and are left out with their warnings. The first steps were stopped after six on purpose, which the DFT code can call a failure.", "run_times": ["relaxations with a learned potential, and not DFT (95 atoms): 8 s on one shared H100.", "search for poses with the learned potential PET-MAD-S 1.6.0 and D3 (95 atoms): 1,050 s on 16 vCPUs (AMD EPYC).", "r²SCAN+rVV10 first steps from several poses in the DFT code, 3 runs (95 atoms): 171 to 410 s each on 8 vCPUs (AMD EPYC).", "r²SCAN+rVV10 relaxation (95 atoms): 93 s on 8 vCPUs (AMD EPYC).", "r²SCAN+rVV10 forces at displaced structures, for vibrations, in the DFT code (95 atoms): 1,426 s on 8 vCPUs (Intel Xeon).", "r²SCAN+rVV10 single point, 2 runs (95 atoms): 242 to 309 s each on 8 vCPUs (AMD EPYC, Intel Xeon).", "rev-vdW-DF2 and RPBE single points (95 atoms): 69 s on 8 vCPUs (Intel Xeon).", "HSE06 single point (95 atoms): 632 s on 8 vCPUs (Intel Xeon).", "ωB97M-V single point (95 atoms): 2,258 s on 8 vCPUs (Intel Xeon)."]}